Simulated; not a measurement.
{"formula": "V2C", "space_group": "Pnma", "property": "surface energy and work function", "of": {"face": "(1 0 1)", "termination": "V, with V at 0.73 Å and V at 1.11 Å beneath it as cut"}, "method": {"name": "r²SCAN on a slab", "program": "dft", "known_error": "In our r²SCAN tests, work functions were 0.2 eV too low on average and up to 0.7 (37 faces of 16 crystals), and five elements' mean surface energies within 21% of measurement; compounds' are untested."}, "notes": ["The surface stress is rough: in our test on one face of a metal, it went from 0.8 to 1.9 N/m with the mesh and the thickness.", "The cut breaks 51.0 V–V (2.67 to 2.91 Å) and 6.4 V–C (2.04 Å) bonds per nm², for the two new faces together.", "The slab is bare and stoichiometric. A learned potential (PET-OMat) chose its cut and starting positions, from which r²SCAN relaxed it. A reconstruction may have been missed, and no other thickness was tried."], "values": {"surface_energy_J_per_m2": 3.19, "work_function_eV": 3.8, "tensile_surface_stress_averaged_over_directions_N_per_m": 1.4, "outer_atoms_move_out_from_slab_middle_A": {"V": -0.12}}, "structure": {"cell": {"a": 10.042, "b": 2.852, "c": 4.513}, "sites": [["V", "4c", 0.0465, 0.25, 0.2481], ["V", "4c", 0.2013, 0.25, 0.7294], ["C", "4c", 0.3738, 0.25, 0.4892]], "relaxed_in": "r²SCAN", "starting_structure": "a calculated one from the Alexandria database", "slab": {"atoms": 36, "thickness_A": 12.3, "surface_cell": {"a": 2.85, "b": 11.01, "gamma": 90.0}}}, "ground_state": {"method": "r²SCAN", "program": "dft", "energy_above_hull_meV_per_atom": 0, "magnetic_order": "none"}, "run_times": {"this_property": ["The learned potential PET-OMat, first guess at the structure, which DFT may not use (12 atoms): 11 s on 4 vCPUs (AMD EPYC).", "The learned potential PET-OMat, screening and relaxations of candidate slabs, 4 runs (at most 112 atoms): from 48 s (1 face) to 2.4 min (14 faces) on 16 vCPUs, summing to 6.0 min.", "r²SCAN relaxation in a fixed cell, 4 runs (cell with vacuum): from 43 s to 2.5 min (both of those: 24 atoms, 104 k-points, 5 steps) on 16 vCPUs (Intel Xeon), summing to 5.5 min.", "r²SCAN single point, 7 runs: from 30 s (12 atoms, 1,596 k-points) to 74 s (36 atoms, 114 k-points, cell with vacuum) on 16 vCPUs (Intel Xeon), summing to 5.8 min.", "Together these used 4.6 vCPU-hours.", "These runs were for 4 cuts of its faces together."]}}